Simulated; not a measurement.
{"formula": "ZnNiOS", "space_group": "P6_3mc", "property": "a calculation that gave no result", "of": {"calculation": "magnetocrystalline anisotropy", "settings": {"functional": "r2SCAN", "self-consistent": false}}, "method": {"name": "magnetocrystalline anisotropy, for the crystal as relaxed in r²SCAN", "program": "dft"}, "notes": ["The remaining notes are on the crystal's structure and ground state.", "A non-collinear magnetic order, of which none was calculated, may be lower.", "r²SCAN can choose the wrong magnetic order, or give one to a crystal that really has none."], "caution": "The crystal's structure or ground state is in some doubt; see the notes after the results.", "structure": {"cell": {"a": 3.377, "c": 11.082}, "sites": [["Zn", "2a", 0, 0, 0], ["Ni", "2b", "1/3", "2/3", 0.241], ["O", "2a", 0, 0, 0.1679], ["S", "2b", "1/3", "2/3", 0.8838]], "relaxed_in": "r²SCAN", "starting_structure": "a calculated one from the Open Quantum Materials Database"}, "ground_state": {"method": "r²SCAN", "program": "dft", "energy_above_hull_meV_per_atom": 264, "magnetic_order": "antiferromagnetic"}, "notes_on_the_results": {"notes": ["The anisotropy is not settled, since the spins' response to spin–orbit coupling comes out unstable. An unstable response may be the method's fault, or the calculated collinear order may be no minimum.", "The remaining notes are on the crystal's structure and ground state.", "In its magnetic order, a distortion strains the crystal by up to 0.2% and shifts atoms by up to 0.01 Å, which is averaged out in the structure that is given.", "Without a U, the gap in r²SCAN of a compound with moments on an open d shell can be several times too narrow."]}, "run_times": {"this_calculation": ["r²SCAN single point with force-theorem magnetic anisotropy, stopped by an error, 3 runs (32 atoms, 24 k-points, spin-polarised): 1.8 to 3.0 min each on 16 vCPUs (AMD EPYC), summing to 6.8 min."]}}